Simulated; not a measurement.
{"formula": "KTlBa2I6", "space_group": "R3", "property": "Bader charges", "method": {"name": "r²SCAN+rVV10, with Bader's analysis of the density", "program": "our DFT code", "known_error": "In our tests on over 100 crystals, our DFT code's and VASP's mean charges of an element differed by 0.01 e in the median, and by about 0.3 e at most, in perchlorates, where our DFT code's match a calculation with all the electrons."}, "notes": ["A Bader charge is not an oxidation state: in a salt it's usually smaller, and in an alloy it also counts how the atoms share the space.", "Our own script averages the atoms' charges, and gives any maximum of the density on a bond between two like atoms of a non-metal or metalloid to those atoms.", "The values leave out spin–orbit coupling.", "The remaining notes are on the crystal's structure and ground state.", "Without spin–orbit coupling, the gap in r²SCAN+rVV10 of a halide of Tl or Pb is typically about 10% too narrow.", "With spin–orbit coupling a gap in r²SCAN+rVV10 is usually too narrow, so it needn't be nearer the real one than the gap without."], "structure": {"cell": {"a": 8.823, "c": 22.52}, "sites": [["K", "3a", 0, 0, 0], ["Tl", "3a", 0, 0, 0.4993], ["Ba", "3a", 0, 0, 0.2944], ["Ba", "3a", 0, 0, 0.7939], ["I", "9b", 0.0091, 0.3015, 0.8942], ["I", "9b", 0.0057, 0.7059, 0.3952]], "relaxed_in": "r²SCAN+rVV10", "starting_structure": "a calculated one from the Alexandria database"}, "values": {"mean_charges_e": {"K": 0.83, "Tl": 0.61, "Ba": 1.52, "I": -0.75}, "mean_basin_volumes_Å3": {"K": 23.0, "Tl": 34.4, "Ba": 30.1, "I": 59.3}}, "ground_state": {"method": "r²SCAN+rVV10", "program": "our DFT code", "energy_above_hull_meV_per_atom": 80, "magnetic_order": "none"}, "notes_on_the_results": {"notes": ["The basins leave out 6% of the cell, where the density is under 0.001 electrons per bohr³."]}, "run_times": {"this_property": ["Our DFT code, r²SCAN+rVV10 single point with Bader charges (10 atoms, 98 k-points): 91 s on 4 vCPUs (Intel Xeon)."]}}